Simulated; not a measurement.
{"formula": "V6FeIr", "space_group": "Amm2", "property": "electric field gradients and quadrupole couplings", "method": {"name": "r²SCAN", "program": "dft", "known_error": "These runs use the DFT code's usual PAW data, as the ground state did."}, "notes": ["The gradients are for atoms at rest. Vzz is the tensor's principal value of largest size. A coupling is the size of eQVzz/h, for the isotope's tabulated quadrupole moment Q (Stone, IAEA, INDC(NDS)-0833, 2021). A site's number counts its element's sites in the structure's order.", "Spin–orbit coupling is left out, which can move the gradients at and beside Ir. In our tests it moved some heavy elements' by next to nothing, and Bi's in Bi₂Se₃ by over half.", "The gradients are those of the magnetic state, whose order, uneven filling of the orbitals or slight distortion can give a site a gradient or an asymmetry that the structure's symmetry forbids. Where it makes a site's atoms differ, the largest is given. An NQR line leaves out the hyperfine field of that order, which would split it.", "The remaining notes are on the crystal's structure and ground state.", "r²SCAN puts the magnetic metals Cr, Fe and Co too low in energy beside many of their compounds, so one that has been made can seem unstable, most of all where that element is among its competing phases.", "r²SCAN can give a metal moments that are too large, or that the real one lacks, and can choose the wrong order."], "caution": "Some of these results are doubtful; see the notes after them.", "values": {"sites": {"V1": {"Vzz_1e21_V_per_m2": 1.0, "asymmetry": 0.78, "isotope": "51V", "quadrupole_coupling_size_MHz": 1.26, "highest_NQR_line_MHz": 0.252}, "V2": {"Vzz_1e21_V_per_m2": 1.57, "asymmetry": 0.53, "isotope": "51V", "quadrupole_coupling_size_MHz": 1.98, "highest_NQR_line_MHz": 0.412}, "V3": {"Vzz_1e21_V_per_m2": -0.78, "asymmetry": 0.24, "isotope": "51V", "quadrupole_coupling_size_MHz": 0.975, "highest_NQR_line_MHz": 0.208}, "V4": {"Vzz_1e21_V_per_m2": -0.87, "asymmetry": 0.39, "isotope": "51V", "quadrupole_coupling_size_MHz": 1.1, "highest_NQR_line_MHz": 0.231}, "Fe": {"Vzz_1e21_V_per_m2": -2.08, "asymmetry": 0.56}, "Ir": {"Vzz_1e21_V_per_m2": -9.09, "asymmetry": 0.17, "Vzz_axis": "along b", "isotope": "191Ir", "quadrupole_coupling_size_MHz": 179, "highest_NQR_line_MHz": 90.0}}}, "structure": {"cell": {"a": 4.18, "b": 5.935, "c": 8.374}, "sites": [["V", "2a", 0, 0, 0], ["V", "2b", 0.5, 0, 0.2508], ["V", "4d", 0, 0.2428, 0.2495], ["V", "4e", 0.5, 0.2511, 0.5002], ["Fe", "2a", 0, 0, 0.4988], ["Ir", "2b", 0.5, 0, 0.7485]], "relaxed_in": "r²SCAN", "starting_structure": "a calculated one from the Alexandria database"}, "ground_state": {"method": "r²SCAN", "program": "dft", "energy_above_hull_meV_per_atom": 52, "magnetic_order": "ferrimagnetic"}, "notes_on_the_results": {"notes": ["By Löwdin's projections in the DFT code, Ir's d orbitals hold 7.88 electrons, and dxy + dx²−y² − (dxz + dyz)/2 − dz² is 0.00, with z along the axis of Vzz. These counts move charge from anions to cations, so they compare only between sites with like neighbours, and to about 0.03 electron. A positive imbalance makes Vzz more positive, but uneven p orbitals, which aren't counted, often outweigh it.", "The gradient at Ir is less sure than the known error says.", "At V1, V2, V3, V4 and Fe, a coarser mesh of k-points may change the gradient by up to a quarter, or by 0.04 × 10²¹ V/m² where it is small.", "The remaining notes are on the crystal's structure and ground state.", "Another structure of this formula, one from OQMD in space group Pm-3, lies 49 meV per atom below the crystal."]}, "run_times": {"this_property": ["r²SCAN single point with electric field gradients (8 atoms, 3,920 k-points, spin-polarised): 1.9 min on 16 vCPUs (Intel Xeon).", "r²SCAN single point with electric field gradients on a coarser k-mesh as a check (8 atoms, 1,936 k-points, spin-polarised): 2.3 min on 16 vCPUs (Intel Xeon).", "r²SCAN single point (8 atoms, 1,000 k-points, spin-polarised): 2.0 min on 16 vCPUs (Intel Xeon).", "Together these used 1.7 vCPU-hours."]}}